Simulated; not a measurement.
{"step": "ScCp2Cl* → ScCp2* + Cl*", "covered_by": "Al*, 31 in the cell, or 15.3 a nm²", "abbreviations": {"Cp": "cyclopentadienyl, C5H5"}, "face": "Al₃Sc(111)", "about": "Part of a network of reactions for the thermal atomic layer deposition of Al3Sc on itself. The slab was cut from the crystal at rev-vdW-DF2's lattice (a = 4.094 Å), and is 7.3 Å thick, with its lowest 50% of atoms held and Al and Sc outermost. In rev-vdW-DF2 it had the lowest surface energy of 9 endings of 5 low-index faces that aren't polar, each in its smallest cell, at chemical potentials midway between those of the film's equilibria with its two neighbouring solids. In rev-vdW-DF2's tests of this slab with Cl, CO and an adatom, a finer k-mesh than the energies' moved an energy of adsorption by up to 0.03 eV (2.3%), a wider cell (where the site was the same) by 0.04 eV (2.8%), and more held layers by 0.11 eV (7.6%), where the percentages are of those energies' mean size.", "method": "Plane-wave PAW DFT in our DFT code. rev-vdW-DF2 made the structures and vibrations, from starts that learned potentials proposed, and r²SCAN+rVV10, optB88-vdW and RPBE are single points on those structures. optB88-vdW is close kin to rev-vdW-DF2, so their agreement shows little. RPBE has no dispersion, so it binds large fragments too weakly, to the slab and to each other. A star marks what is adsorbed. Energies are electronic, with no zero-point energy unless they say so. PET-MAD ran with D3 dispersion. The slab is Al84Sc28, with its lowest 56 atoms held, in a cell of 2.03 nm² by 30 Å, with a dipole correction. Its k-mesh is 2×2 shifted for structures and 2×2 shifted for energies, which are extrapolated from a Gaussian smearing of 0.2 eV. Each energy had a search for lower electronic states. rev-vdW-DF2's also tested for a magnet, and the other methods have spin only where it found one. In a bond or a structure the slab's atoms are marked (s) and the layer's (l), and z is from the slab's highest atom under the layer alone. Atoms count as bonded within 1.22 times the sum of their covalent radii plus 0.1 Å, and hollows of different stacking aren't told apart. Wavenumbers are with the slab held still, so by the reduced mass the stretch of a bond to one of its atoms is too low, by up to about half where that atom is much the lighter. The layer is held still too, so the stretch of a heavy atom's bond to one of its light atoms can be several times too low. The layer serves as the surface. Its atoms stay near their places in the lowest arrangement found in which all touch the slab, and none of the slab's moves by over about 1.8 Å. Each energy is taken against that layer alone. Whatever the equation names is added to the whole layer. Whether such a layer would form, or last at a process's temperature, isn't tested here. Each reactant and product is at its lowest found, in a cell of its own with the whole layer.", "the_layer_alone_in_rev-vdW-DF2": {"copies_by_their_bonds": {"Al to 2 Al and 1 Sc": 12, "Al to 2 Al": 6, "Al to 1 Al": 6, "Al to 1 Al and 1 Sc": 6, "Al to 1 Sc": 1}, "contacts_of_bonding_length_between_copies": {"Al–Al": 93}}, "search": "The learned potential PET-MAD began 18 scans and 40 guesses with the bonds half made, and refined the lowest. DFT tried 3 of its lowest paths, and a lower one may exist. Moves between sites are taken to be faster than the step.", "known_errors": ["Against 15 barriers of small molecules on Ru, Rh, Ir and NiAl, derived from measurements (three are those of functionals that match molecular beams, one of them RPBE), the mean absolute error was 0.41 eV (46% of the mean size) in rev-vdW-DF2, 0.50 (55%) in r²SCAN+rVV10, 0.35 (39%) in optB88-vdW and 0.16 (18%) in RPBE. On average rev-vdW-DF2 put the 7 from the gas 0.56 eV (77%) too low, the 5 splittings on the surface 0.29 eV (31%) too low and the 3 recombinations 0.28 eV (22%) too high. In rev-vdW-DF2, 29 differences between them of over 0.2 eV (0.87 on average) were 58% off, and 86% had the right sign. So rev-vdW-DF2 missed our pass mark (0.2 eV and 25%, with differences under 50% off and 85% right in sign). RPBE met it. Trends between faces are barely tested. No measured case had a halogen, a precursor or a large ligand, or was on Mo or a silicide.", "In all 26 whole reactions that were checked against tabulated enthalpies (of metal halides, carbonyls and RuO₄), all four methods put the way from the gaseous precursor to the film too far uphill, by a mean 1.6 to 1.9 eV a molecule (47% to 57% of the mean size). Their spread doesn't show this error, and how it's shared among the steps is unknown.", "That check is of clean faces. Among spectators only two values were checked, water's binding among O on Ru and CO's barrier to burning among O on Rh (with 0.44 of a layer, against the measured 0.5), and the mean absolute error was 0.18 eV (20% of the mean size) in rev-vdW-DF2, 0.33 (37%) in r²SCAN+rVV10, 0.18 (21%) in optB88-vdW and 0.27 (30%) in RPBE. These are too few for a pass.", "A lower arrangement may exist. A fragment that is no step's reactant has seldom had such a start.", "Of 161 random states and tops on covered faces, a search twice as long from another seed found one lower by over 0.1 eV for 29 (18%), by 1.12 eV at most, and only a higher one for 25. It found one for 1 of the 2 that had none.", "In 14 random cases with no spin in the narrower cells, VASP's r²SCAN+rVV10 gave the saddles' heights over their two ends within 0.008 eV of this program's on average (1.0% of their mean size), and 0.04 eV at worst."], "outcome": "On the lowest proposed path DFT couldn't converge this step's saddle, so the barrier is only an estimate, which may be too high or too low. The top is no stationary point: DFT relaxed it with its reacting coordinates held where PET-MAD's path was highest, and with springs on any other bond within the adsorbate that was about to part. ", "top_above_the_reactants_eV": {"clean": {"rev-vdW-DF2": 0.23, "r²SCAN+rVV10": 0.25, "optB88-vdW": 0.29, "RPBE": 0.49}}, "top_above_the_free_molecule_eV": {"clean": {"rev-vdW-DF2": -1.17, "r²SCAN+rVV10": -1.16, "optB88-vdW": -1.22, "RPBE": 0.32}}, "in_rev-vdW-DF2": {"apart": {"ScCp2Cl*": "Sc to 1 Al; Cl to 1 Al"}, "at_the_top": {"bonds_to_the_slab_Å": {"Sc1–Al(l)": [3.32], "Cl22–Al(l)": [2.17]}, "own_bonds_Å": {"Sc1–C2": 2.49, "Sc1–C4": 2.48, "C2–C4": 1.42, "Sc1–C6": 2.46, "C4–C6": 1.42, "Sc1–C8": 2.48, "C6–C8": 1.42, "Sc1–C10": 2.48, "C2–C10": 1.42, "C8–C10": 1.41, "Sc1–C12": 2.46, "Sc1–C14": 2.45, "C12–C14": 1.42, "Sc1–C16": 2.47, "C14–C16": 1.42, "Sc1–C18": 2.49, "C16–C18": 1.42, "Sc1–C20": 2.48, "C12–C20": 1.41, "C18–C20": 1.42}, "bader_charge_e": -0.37, "bader_charges_e": {"Sc1": 1.62, "C2": -0.19, "C4": -0.17, "C6": -0.15, "C8": -0.12, "C10": -0.16, "C12": -0.13, "C14": -0.15, "C16": -0.17, "C18": -0.18, "C20": -0.16, "Cl22": -0.84}, "work_function_eV": {"the_layer_alone": 4.22, "with_it": 4.0}, "wavenumbers_cm-1": "21 37 42 48 54 64 72 76 96 99 181 235 243 250 289 293 328 377 595 596 598 601 761 769 774 783 797 805 829 830 832 833 868 871 889 895 999 1002 1005 1010 1040 1044 1056 1059 1124 1126 1240 1245 1353 1355 1360 1362 1421 1423 1426 1428 3085 3104 3110 3119 3123 3127 3132 3137 3149 3154"}}, "notes": ["ScCp2Cl* is bound differently on the clean face (Cl to 1 Sc), so the two faces' values are of unlike states."], "doubts": ["Some of these results are doubtful; see the notes after them."], "notes_on_the_results": {"doubts": ["ScCp2Cl* moves distant atoms of the slab or the layer by up to 0.83 Å, so its energy may include a change of the face itself.", "The top moves distant atoms of the slab or the layer by up to 0.76 Å, so its energy may include a change of the face itself."]}, "run_times": ["a search for a fragment's layers with the learned potential PET-MAD (147 atoms): 6,110 s on 16 vCPUs (AMD EPYC).", "anneals by molecular dynamics, and relaxations with a learned potential, and not DFT, 2 runs (143 to 144 atoms): 109 to 143 s each on one shared H100.", "relaxations with a learned potential, and not DFT, 2 runs (143 to 144 atoms): 2 s each on one shared H100.", "rev-vdW-DF2 relaxation of a slab in our DFT code, 8 runs (143 to 144 atoms): 79 to 552 s each on 16 vCPUs (AMD EPYC, Intel Xeon).", "rev-vdW-DF2 single point on a slab in our DFT code, with a search for lower electronic states, 4 runs (143 to 165 atoms): 38 to 552 s each on 16 vCPUs (AMD EPYC, Intel Xeon).", "a search for a fragment's poses with the learned potential PET-MAD (165 atoms): 4,156 s on 16 vCPUs (Intel Xeon).", "a search for a step's saddles with the learned potential PET-MAD (165 atoms): 2,936 s on 16 vCPUs (AMD EPYC).", "rev-vdW-DF2 search for a saddle and its ends in our DFT code, with the learned potential PET-MAD choosing the steps (165 atoms): 5,846 s on 16 vCPUs (Intel Xeon).", "r²SCAN+rVV10 single point on a slab in our DFT code, with a search for lower electronic states, 2 runs (143 to 165 atoms): 131 to 491 s each on 16 vCPUs (AMD EPYC, Intel Xeon).", "optB88-vdW single point on a slab in our DFT code, with a search for lower electronic states, 2 runs (143 to 165 atoms): 55 to 146 s each on 16 vCPUs (AMD EPYC, Intel Xeon).", "RPBE single point on a slab in our DFT code, with a search for lower electronic states, 2 runs (143 to 165 atoms): 40 to 101 s each on 16 vCPUs (AMD EPYC, Intel Xeon).", "rev-vdW-DF2 force constants of an adsorbate by finite differences in our DFT code, 4 runs (165 atoms): 791 to 2,785 s each on 16 vCPUs (AMD EPYC, Intel Xeon)."]}